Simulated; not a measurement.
{"formula": "ZrTi5Al3", "space_group": "P6_3/mcm", "property": "altermagnetism and spin splitting", "method": {"name": "r²SCAN", "program": "dft", "known_error": "Its classing of a given order agreed with a second analysis for all 137 antiferromagnets in our tests, so it is as sure as the calculated order and structure."}, "caution": "The crystal's structure or ground state is in some doubt; see the notes after the results.", "values": {"is_altermagnet": false, "largest_spin_moment_within_a_sphere_μB": 0.61, "best_other_order_less_best_altermagnet_meV_per_magnetic_atom": -4.7}, "structure": {"cell": {"a": 7.973, "c": 5.638}, "sites": [["Zr", "2b", 0, 0, 0], ["Ti", "4d", "1/3", "2/3", 0], ["Ti", "6g", 0.3378, 0, 0.25], ["Al", "6g", 0.6644, 0, 0.25]], "relaxed_in": "r²SCAN", "starting_structure": "a calculated one from the Alexandria database"}, "ground_state": {"method": "r²SCAN", "program": "dft", "energy_above_hull_meV_per_atom": 34, "magnetic_order": "antiferromagnetic"}, "notes_on_the_results": {"notes": ["In the calculated order, spins are opposed in all of the Ti1–Ti1 pairs at 2.82 Å. An element's sites are numbered as they come in the structure. The real crystal's pattern can be another.", "It isn't an altermagnet, since an inversion takes one spin's atoms to the other's, which makes the two spins' bands the same at every k-point. Of the orders that were searched, the best altermagnet lies 4.7 meV per magnetic atom higher. That compares the best order of each sort on the structure and k-points of the search's rougher runs, and so leaves out what each gains by relaxing.", "The remaining notes are on the crystal's structure and ground state.", "DFT often gives a metal weak moments that the real one lacks, so this one's may not be real."]}}